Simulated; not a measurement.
{"material": "amorphous SiO₂/largely crystalline HfO₂ with an oxide layer of 50% Cs and 50% Tl", "family": "dipole layers between amorphous silica and largely crystalline hafnia", "design": {"dopant": "Tl", "codopant": "Cs", "share": 50}, "added_cations_1e14_per_cm2": {"Cs": 3.63, "Tl": 3.63}, "method": "Learned potentials made this structure. NEP89 quenched the two films, and PET-MAD relaxed them, and then, with every mass set to 25 u, melted the middle of the stack at 5000 K, held it at 3200 K for 4.5 ps, cooled it to 1400 K in 9 ps and then to 100 K, and relaxed it. r²SCAN at 500 eV (PAW, Γ point, dipole correction) then relaxed it for up to 12 steps, towards 0.12 eV/Å. Atoms tagged 0 stayed where the potentials put them, and those tagged 2 moved as one body. The undoped stacks' and crystalline oxides' values were calculated beforehand in the DFT code, with the same PAW files. A threshold shift is the vacuum step of a blank, which is the same stack with a layer of HfO₂, less this stack's.", "check_against_measurements": "This method missed its check: for six elements, differences between mean shifts were 0.32 V off, where 0.25 was allowed and predicting no change gives 0.44. That supports a large change's direction, and not its size. The other quantities are unchecked. No measured shift was compared for Cs. No measured shift was compared for Tl.", "limits": "There is no silicon channel, gate metal or fixed charge, and the layer was put at the interface by hand. The potentials have no explicit long-range electrostatics. PET-MAD's energies favour large dipoles more than r²SCAN's do, so it probably exaggerates differences between layers. The slab's free faces can set its gap. The melt's height is fixed by an assumed volume for each oxide, which the added thickness mostly repeats.", "note": "This is one small glass. Its step scatters from glass to glass by 0.6 to 1.2 V, depending on the layer, so only the mean of many is a prediction. A state's shares are as the DFT code divides it among the atoms, and another division would give other shares.", "zero_of_the_shifts": "The blank only adds HfO₂ to HfO₂, which should shift nothing, yet its vacuum step lies 0.26 ± 0.05 V from that of the stack with no layer, for an unknown cause. So the zero of these shifts is unsure by about that much, and those from the blank were mostly more negative than the measured ones.", "threshold_shift_of_all_cells_V": {"mean": -1.722, "standard_error": 0.103, "cells": 122, "mean_from_the_stack_with_no_layer": -1.457}, "r2SCAN": {"vacuum_step_hafnia_less_silica_eV": -0.275, "slab_gap_eV": 3.642, "highest_filled_state_shares": {"O": 0.83, "Si": 0.01, "Hf": 0.04, "Tl": 0.11, "Cs": 0.01}, "lowest_empty_state_shares": {"O": 0.37, "Si": 0.03, "Hf": 0.06, "Tl": 0.49, "Cs": 0.04}, "threshold_shift_V": -1.62, "largest_force_left_eV_per_angstrom": 0.087, "dopants": {"Cs": {"effective_coordination_number": 6.81, "oxygen_bond_angstrom": 3.174, "share_of_its_oxygens_on_Si": 0.81, "share_of_its_oxygens_on_Hf": 0.31}, "Tl": {"effective_coordination_number": 5.55, "oxygen_bond_angstrom": 2.815, "share_of_its_oxygens_on_Si": 0.32, "share_of_its_oxygens_on_Hf": 0.82}}, "Si_O_Si_bridges": 45, "oxygens_on_one_Si": 7, "O_O_bonds": 0}, "structure_from_the_learned_potentials": {"cell_angstrom": [10.5, 10.5, 30.0], "elements": "O O O O Si Si O Si Si Si Si O O Si O O O O Si O O O Si O O O Si Si O Si Si Si Si O O O O Si O O O Si O Si O O O O Si O O O O O O Si Si O Si O O O O O Si O O O O Si O O Hf O O O O O O O O O O O O O O Hf O Hf O Hf O O Hf O O O O O Hf Hf O Hf O O O O O Hf O Hf Hf Hf O Hf O Hf O Hf O O O O O O Hf Hf Hf O Hf O O O Hf Hf Hf O O O O Hf Hf O Tl O Tl O O Tl O Tl Cs Cs Cs Cs", "tags": "111001101011111101001001001001000101011101111011100000110100111010100101112111121122211222112212121121212222222112221212121211122212112121121112111111111111", "positions_angstrom": [[1.175, 3.181, 10.652], [9.66, 7.662, 16.646], [9.876, 3.266, 12.465], [1.158, 9.436, 7.342], [10.282, 9.322, 8.148], [7.048, 5.505, 14.221], [5.177, 10.385, 15.756], [3.871, 9.848, 6.656], [0.087, 2.189, 11.43], [7.702, 5.45, 6.607], [3.672, 0.28, 9.48], [1.658, 8.676, 11.419], [1.312, 5.956, 10.987], [8.095, 7.33, 16.333], [4.48, 8.43, 14.053], [9.238, 1.536, 10.737], [6.388, 6.367, 6.408], [8.605, 0.047, 12.996], [8.786, 3.986, 9.0], [4.925, 8.612, 6.486], [10.231, 4.7, 9.198], [4.45, 1.598, 8.977], [5.206, 7.167, 7.169], [6.896, 0.239, 10.975], [5.641, 7.363, 8.734], [8.546, 9.056, 5.568], [4.956, 7.323, 12.792], [4.771, 2.083, 7.464], [7.656, 3.997, 5.873], [1.163, 4.687, 9.924], [1.164, 9.407, 5.73], [3.706, 4.853, 8.064], [9.131, 0.048, 5.971], [4.762, 4.972, 9.287], [3.899, 6.18, 7.128], [8.14, 3.956, 10.472], [9.299, 10.493, 7.6], [8.302, 3.69, 12.083], [5.191, 0.317, 13.09], [5.634, 6.229, 13.814], [9.624, 7.906, 7.687], [8.082, 0.965, 11.842], [3.304, 6.934, 12.533], [5.648, 10.046, 11.73], [4.406, 10.077, 10.704], [0.422, 7.996, 5.322], [2.148, 0.511, 9.924], [3.388, 7.222, 9.962], [4.867, 6.497, 9.901], [3.931, 3.467, 7.232], [6.352, 2.299, 7.332], [4.395, 0.877, 6.421], [0.125, 0.099, 5.264], [2.744, 9.601, 5.471], [8.018, 6.72, 14.787], [1.138, 10.086, 10.765], [9.46, 7.758, 6.052], [5.45, 6.343, 11.364], [7.792, 2.586, 6.678], [8.871, 6.288, 5.831], [7.89, 5.04, 12.839], [7.399, 2.389, 12.407], [7.317, 6.157, 17.148], [8.246, 1.367, 5.689], [4.437, 10.028, 14.349], [8.867, 2.793, 7.889], [0.776, 0.75, 11.891], [2.251, 5.004, 8.763], [7.91, 5.144, 8.213], [2.394, 7.196, 11.236], [3.472, 9.816, 8.244], [10.471, 9.523, 9.748], [1.896, 2.489, 18.199], [0.698, 3.622, 19.615], [1.473, 9.384, 24.733], [2.578, 7.394, 19.145], [1.173, 5.899, 17.648], [2.077, 9.08, 16.794], [5.454, 7.389, 19.129], [6.715, 5.886, 24.736], [7.979, 7.824, 19.184], [5.805, 4.731, 19.772], [1.787, 7.634, 22.916], [9.53, 9.389, 24.683], [9.527, 5.893, 24.69], [3.383, 2.192, 16.814], [0.156, 6.024, 20.518], [5.568, 0.636, 24.304], [4.318, 4.143, 22.723], [8.16, 5.889, 23.214], [5.748, 9.777, 20.525], [4.019, 7.665, 20.475], [4.317, 0.636, 22.718], [7.043, 4.138, 22.92], [1.798, 5.472, 19.477], [7.042, 0.637, 22.92], [3.287, 5.79, 21.05], [4.273, 5.896, 24.681], [8.206, 5.926, 21.053], [3.064, 2.234, 21.091], [5.572, 4.138, 24.308], [4.019, 0.497, 20.292], [7.042, 7.638, 22.922], [7.188, 5.915, 19.13], [1.791, 0.636, 22.916], [9.57, 0.638, 22.73], [9.529, 2.387, 24.685], [6.716, 9.388, 24.736], [1.788, 4.14, 22.91], [2.905, 9.385, 23.2], [4.274, 9.389, 24.673], [7.219, 0.749, 20.565], [3.357, 0.196, 16.82], [0.325, 0.636, 24.311], [9.569, 4.14, 22.731], [5.567, 7.637, 24.308], [0.55, 1.908, 17.073], [0.326, 4.137, 24.312], [7.182, 8.666, 16.585], [0.323, 7.635, 24.314], [0.141, 8.656, 19.418], [1.472, 5.882, 24.734], [8.409, 9.532, 21.16], [1.472, 2.39, 24.727], [6.724, 4.207, 15.048], [8.352, 2.428, 21.067], [0.888, 7.887, 17.764], [2.908, 5.888, 23.203], [8.158, 9.388, 23.212], [4.275, 2.388, 24.672], [9.487, 4.184, 20.52], [6.716, 2.387, 24.732], [2.986, 0.122, 14.677], [3.078, 9.363, 21.07], [8.16, 2.387, 23.21], [9.364, 7.759, 20.612], [2.907, 2.389, 23.198], [5.521, 1.971, 20.31], [4.627, 10.047, 18.31], [9.57, 7.634, 22.73], [7.528, 0.312, 18.707], [4.385, 3.768, 20.611], [6.457, 9.147, 18.458], [4.317, 7.636, 22.72], [0.206, 0.581, 20.342], [5.94, 8.517, 12.094], [4.318, 6.955, 16.432], [3.225, 4.075, 18.979], [8.515, 4.436, 18.878], [5.865, 3.111, 17.193], [2.54, 0.738, 18.867], [7.671, 0.565, 15.465], [0.403, 9.404, 14.329], [4.319, 3.26, 13.314], [8.424, 7.375, 10.849], [9.706, 4.134, 16.059]]}, "structure_after_r2SCAN": {"cell_angstrom": [10.5, 10.5, 30.0], "elements": "O O O O Si Si O Si Si Si Si O O Si O O O O Si O O O Si O O O Si Si O Si Si Si Si O O O O Si O O O Si O Si O O O O Si O O O O O O Si Si O Si O O O O O Si O O O O Si O O Hf O O O O O O O O O O O O O O Hf O Hf O Hf O O Hf O O O O O Hf Hf O Hf O O O O O Hf O Hf Hf Hf O Hf O Hf O Hf O O O O O O Hf Hf Hf O Hf O O O Hf Hf Hf O O O O Hf Hf O Tl O Tl O O Tl O Tl Cs Cs Cs Cs", "tags": "111001101011111101001001001001000101011101111011100000110100111010100101112111121122211222112212121121212222222112221212121211122212112121121112111111111111", "positions_angstrom": [[1.206, 3.133, 10.583], [10.078, 7.49, 16.63], [9.963, 3.2, 12.433], [1.158, 9.436, 7.342], [10.282, 9.322, 8.148], [7.181, 5.429, 14.277], [5.508, 10.081, 15.75], [3.871, 9.848, 6.656], [0.152, 2.133, 11.385], [7.702, 5.45, 6.607], [3.678, 0.277, 9.489], [1.691, 8.618, 11.45], [1.349, 5.906, 11.007], [8.501, 7.111, 16.403], [4.523, 8.349, 14.003], [9.317, 1.464, 10.691], [6.388, 6.367, 6.408], [8.726, -0.172, 12.847], [8.786, 3.986, 9.0], [4.925, 8.612, 6.486], [10.232, 4.698, 9.209], [4.45, 1.598, 8.977], [5.206, 7.167, 7.169], [6.937, 0.204, 10.932], [5.641, 7.363, 8.734], [8.546, 9.056, 5.568], [5.041, 7.248, 12.771], [4.771, 2.083, 7.464], [7.656, 3.997, 5.873], [1.174, 4.663, 9.922], [1.164, 9.407, 5.73], [3.706, 4.853, 8.064], [9.131, 0.048, 5.971], [4.783, 4.966, 9.262], [3.899, 6.18, 7.128], [8.165, 3.886, 10.484], [9.299, 10.493, 7.6], [8.37, 3.588, 12.092], [5.321, 0.248, 13.121], [5.839, 6.25, 13.81], [9.624, 7.906, 7.687], [8.176, 0.849, 11.791], [3.382, 6.83, 12.531], [5.695, 10.022, 11.709], [4.417, 10.117, 10.732], [0.422, 7.996, 5.322], [2.147, 0.46, 9.923], [3.428, 7.198, 9.989], [4.908, 6.474, 9.907], [3.931, 3.467, 7.232], [6.352, 2.299, 7.332], [4.395, 0.877, 6.421], [0.125, 0.099, 5.264], [2.744, 9.601, 5.471], [8.247, 6.567, 14.854], [1.163, 10.024, 10.79], [9.46, 7.758, 6.052], [5.523, 6.287, 11.352], [7.792, 2.586, 6.678], [8.871, 6.288, 5.831], [7.975, 4.912, 12.893], [7.541, 2.25, 12.443], [7.893, 5.893, 17.278], [8.246, 1.367, 5.689], [4.634, 9.912, 14.379], [8.867, 2.793, 7.889], [0.838, 0.715, 11.909], [2.251, 5.004, 8.763], [7.91, 5.144, 8.213], [2.44, 7.137, 11.268], [3.472, 9.816, 8.244], [10.5, 9.48, 9.751], [2.435, 2.252, 18.373], [1.178, 3.365, 19.704], [2.001, 9.12, 24.855], [3.065, 7.143, 19.23], [1.579, 5.672, 17.742], [2.553, 8.81, 16.883], [5.962, 7.11, 19.312], [7.243, 5.622, 24.858], [8.488, 7.539, 19.296], [6.267, 4.387, 19.724], [2.315, 7.369, 23.038], [10.058, 9.125, 24.806], [10.055, 5.629, 24.813], [4.048, 1.956, 17.089], [0.658, 5.753, 20.665], [6.096, 0.372, 24.427], [4.846, 3.879, 22.845], [8.688, 5.625, 23.336], [6.259, 9.531, 20.66], [4.479, 7.402, 20.585], [4.845, 0.372, 22.84], [7.571, 3.874, 23.042], [2.263, 5.254, 19.564], [7.57, 0.373, 23.042], [3.789, 5.523, 21.156], [4.801, 5.632, 24.803], [8.688, 5.65, 21.161], [3.576, 1.985, 21.177], [6.099, 3.873, 24.43], [4.532, 0.238, 20.41], [7.569, 7.374, 23.045], [7.688, 5.621, 19.245], [2.318, 0.372, 23.038], [10.098, 0.373, 22.852], [10.057, 2.123, 24.807], [7.244, 9.124, 24.858], [2.316, 3.876, 23.032], [3.433, 9.121, 23.322], [4.802, 9.124, 24.795], [7.725, 0.512, 20.704], [3.808, -0.038, 16.986], [0.853, 0.371, 24.433], [10.097, 3.876, 22.853], [6.095, 7.373, 24.431], [1.279, 1.732, 17.009], [0.854, 3.872, 24.434], [7.558, 8.412, 16.736], [0.851, 7.37, 24.436], [0.617, 8.364, 19.494], [2.0, 5.618, 24.856], [8.921, 9.261, 21.274], [2.0, 2.125, 24.849], [6.784, 4.198, 15.169], [8.878, 2.166, 21.189], [1.294, 7.64, 17.797], [3.436, 5.623, 23.325], [8.686, 9.124, 23.334], [4.803, 2.124, 24.794], [9.993, 3.914, 20.649], [7.244, 2.123, 24.854], [3.288, 0.13, 14.87], [3.582, 9.118, 21.188], [8.688, 2.123, 23.333], [9.859, 7.488, 20.729], [3.435, 2.125, 23.32], [6.027, 1.717, 20.436], [5.146, 9.787, 18.408], [10.098, 7.37, 22.852], [8.05, 0.047, 18.86], [4.864, 3.536, 20.722], [6.973, 8.872, 18.663], [4.845, 7.372, 22.842], [0.703, 0.286, 20.492], [5.955, 8.477, 12.023], [4.754, 6.887, 16.527], [3.685, 3.859, 19.095], [9.01, 4.144, 19.009], [6.442, 2.792, 17.408], [3.018, 0.451, 18.987], [7.826, 0.233, 15.448], [0.624, 9.828, 14.662], [4.217, 3.044, 14.191], [8.569, 7.408, 11.171], [10.015, 3.868, 16.211]]}, "run_times": ["melt and quench of 2 cells with the learned potential PET-MAD, 64 runs (156 atoms): 1,880 to 4,487 s each on 4 vCPUs (AMD EPYC, Intel Xeon).", "r²SCAN relaxation, 124 runs (156 atoms): 123 to 1,184 s each on 16 vCPUs (AMD EPYC, Intel Xeon).", "HSE06 single point, 4 runs (156 atoms): 455 to 1,571 s each on 16 vCPUs (AMD EPYC, Intel Xeon)."]}